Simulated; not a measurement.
{"formula": "La2Ni3IrGa4", "space_group": "P-4m2", "property": "orbital make-up of the electronic states", "method": {"name": "r²SCAN, with Löwdin's projections of the states", "program": "our DFT code", "known_error": "In our tests on 61 crystals, our DFT code and VASP agreed within 0.05 eV on a centre and 1 point on a share nine times in ten, but another choice of orbitals often changes a share by 10 to 60% of itself, and typically moves a centre by 0.1 eV, or by 0.3 for an early metal's d and 0.7 for a metal's p."}, "notes": ["Our DFT code projects the states on free atoms' orbitals, made orthogonal by Löwdin's method, and our own script averages over energy, so counts and shares are approximate.", "A shell's centre is the mean energy of the middle 80% of its filled states, over all its element's atoms, and its marks are the means around their 10% and 90% points. Its count includes its share of the bonds, so a formally empty shell has one too.", "Energies are from the Fermi level, and states are counted down to −12 eV, or −17 for La 5d, Ga 4s and Ga 4p. A shell may have gaps between its marks, so its centre is a mean and needn't be a level. Weight in a distant band can pull a mark far out, and the centre too.", "Densities of states are of both spins, and are converged to about 5%, except beside narrow peaks and in dips. Those at the Fermi level are averaged over about 0.1 eV, so beside a steep edge they take in its tail.", "The rest of the states lies in shells that aren't named, such as most elements' outer s, or in no orbital, as between the atoms. Most metals' empty p shells aren't projected on, so their neighbours' counts and shares take in part of that weight.", "The d shell of La is wide enough to take in part of the neighbours' states, so its weight in the filled states and at the Fermi level can be too high.", "The f shell of La is empty in the free atom, so its count is mixed in from other states, and its weight in the filled states and at the Fermi level depends much on the projection.", "These states are calculated without spin–orbit coupling, which would split Ir 5d."], "structure": {"cell": {"a": 4.198, "c": 10.012}, "sites": [["La", "2g", 0, 0.5, 0.251], ["Ni", "1a", 0, 0, 0], ["Ni", "2g", 0, 0.5, 0.6261], ["Ir", "1b", 0.5, 0.5, 0], ["Ga", "1c", 0.5, 0.5, 0.5], ["Ga", "1d", 0, 0, 0.5], ["Ga", "2g", 0, 0.5, 0.8696]], "relaxed_in": "r²SCAN", "starting_structure": "a calculated one from the Alexandria database"}, "values": {"filled_shells": {"La 5d": {"electrons_per_atom": 2.2, "centre_eV": -2.7, "lower_mark_eV": -7.0, "upper_mark_eV": -0.3}, "La 4f": {"electrons_per_atom": 0.2, "centre_eV": -1.74, "lower_mark_eV": -4.4, "upper_mark_eV": -0.2}, "Ni 3d": {"electrons_per_atom": 8.9, "centre_eV": -1.83, "lower_mark_eV": -2.9, "upper_mark_eV": -1.1}, "Ir 5d": {"electrons_per_atom": 8.0, "centre_eV": -2.85, "lower_mark_eV": -4.7, "upper_mark_eV": -1.4}, "Ga 4s": {"electrons_per_atom": 1.2, "centre_eV": -6.69, "lower_mark_eV": -8.6, "upper_mark_eV": -2.5}, "Ga 4p": {"electrons_per_atom": 2.3, "centre_eV": -2.94, "lower_mark_eV": -7.5, "upper_mark_eV": -0.5}}, "states_at_the_fermi_level_per_eV_per_atom": 0.65, "mean_states_per_eV_per_atom_in_ranges_from_the_fermi_level": {"−1.5 to 0 eV": 0.75, "−0.3 to 0 eV": 0.61, "0 to 0.3 eV": 0.7, "0 to 1.5 eV": 0.53}, "shares_at_the_fermi_level_percent": {"Ga 4p": 31, "Ni 3d": 25, "La 5d": 24, "Ir 5d": 6, "Ga 4s": 3, "La 4f": 3, "the rest": 7}, "states_at_the_fermi_level_per_eV_per_atom_of_its_element": {"La 5d": 0.77, "La 4f": 0.091, "Ni 3d": 0.54, "Ir 5d": 0.41, "Ga 4s": 0.054, "Ga 4p": 0.51}}, "ground_state": {"method": "r²SCAN", "program": "our DFT code", "energy_above_hull_meV_per_atom": 8, "magnetic_order": "none"}, "notes_on_the_results": {"notes": ["Within 1.5 eV of the Fermi level the density of states, per eV and atom and averaged over about 0.1 eV, is highest (2.43) at the lower end of that range. Within 1.5 eV of the Fermi level it is lowest (0.38) at +1.45 eV."]}, "run_times": {"this_property": ["Our DFT code, r²SCAN single point with density of states (10 atoms, 324 k-points, 1,792-point k-mesh for the density of states): 38 s on 16 vCPUs (Intel Xeon)."]}}